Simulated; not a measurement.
{"formula": "MnAl5", "space_group": "P6_322", "property": "plasma frequency and Fermi velocity", "method": {"name": "r²SCAN", "program": "The DFT code and BoltzTraP2 26.3.1", "known_error": "In our tests on 28 metals, its plasma frequencies missed the measured ones by 13% in the median and were mostly too high, most of all in the magnets Fe and FeSn, at 1.7 and 2.6 times the measured."}, "notes": ["BoltzTraP2 interpolated the bands from 1792 irreducible k-points. The sums over the Fermi surface are at 300 K, without spin–orbit coupling, averaged over magnetic domains. The plasma frequency is Drude's, unscreened. All electrons are taken to have one mean free path λ, which isn't calculated. Correlations that make electrons heavier are left out.", "These are the figures of the magnetic order that is given, and can change much with that order.", "The remaining notes are on the crystal's structure and ground state.", "r²SCAN can give a metal moments that are too large, or that the real one lacks, and can choose the wrong order."], "caution": "The crystal's structure or ground state is in some doubt; see the notes after the results.", "values": {"plasma_frequency_eV": 2.76, "rms_fermi_velocity_1e5_m_per_s": 3.28, "resistivity_times_mean_free_path_1e-16_ohm_m2": 23.0, "lowest_plasma_frequency_eV": 2.74, "highest_plasma_frequency_eV": 2.81, "resistivity_times_mean_free_path_along_best_axis_1e-16_ohm_m2": 21.9, "resistivity_times_mean_free_path_along_worst_axis_1e-16_ohm_m2": 23.6}, "structure": {"cell": {"a": 4.81, "c": 8.942}, "sites": [["Mn", "2c", "1/3", "2/3", 0.25], ["Al", "2b", 0, 0, 0.25], ["Al", "2d", "1/3", "2/3", 0.75], ["Al", "6g", 0.6592, 0, 0]], "relaxed_in": "r²SCAN", "starting_structure": "a calculated one from the Open Quantum Materials Database"}, "ground_state": {"method": "r²SCAN", "program": "dft", "energy_above_hull_meV_per_atom": 43, "magnetic_order": "antiferromagnetic"}, "notes_on_the_results": {"notes": ["The plasma frequency is 2.74 eV in the ab plane and 2.81 along c, with a root mean square of 2.76. On their own k-mesh, these sums have 0.41 states per eV and atom at the Fermi level.", "The resistivity times λ is 23.6 × 10⁻¹⁶ Ω m² in the ab plane and 21.9 along c, with a harmonic mean of 23.0.", "The remaining notes are on the crystal's structure and ground state.", "In its magnetic order, a distortion strains the crystal by up to 0.8% and shifts atoms by up to 0.01 Å, which is averaged out in the structure that is given."]}, "run_times": {"this_property": ["r²SCAN single point with band energies, 13 runs (24 atoms, 324 k-points, spin-polarised): from 36 s (bands at 52 k-points) to 1.7 min (bands at 448 k-points) on 16 vCPUs (AMD EPYC), summing to 16 min.", "BoltzTraP2, band interpolation and Boltzmann transport, 5 runs (24 atoms): from 3 s (18 bands, 52 irreducible k-points) to 19 s (22 bands, 1,792 irreducible k-points) on 4 vCPUs (AMD EPYC), summing to 35 s.", "Together these used 4.4 vCPU-hours."]}}